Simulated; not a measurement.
{"formula": "FrLaZnTe3", "space_group": "Cmcm", "property": "electric field gradients and quadrupole couplings", "method": {"name": "r²SCAN+rVV10", "program": "dft", "known_error": "In our tests on 74 crystals, 83 quadrupole couplings of various elements lay typically 10% from the measured ones, and within 25% four times in five, though small ones can be far off."}, "notes": ["The gradients are for atoms at rest. Vzz is the tensor's principal value of largest size. A coupling is the size of eQVzz/h, for the isotope's tabulated quadrupole moment Q (Stone, IAEA, INDC(NDS)-0833, 2021). A site's number counts its element's sites in the structure's order.", "Spin–orbit coupling is left out, which can move the gradients at and beside Te. In our tests it moved some heavy elements' by next to nothing, and Bi's in Bi₂Se₃ by over half.", "We haven't compared a gradient at Fr with measurement, so the known error doesn't cover it.", "The remaining notes are on the crystal's structure and ground state.", "Nearly all the compounds of Fr from which the hull is built are copies of like elements' compounds, so a missing competing phase is likelier than usual.", "The gap in r²SCAN+rVV10 is typically 20 to 30% too narrow, by our tests.", "With spin–orbit coupling a gap in r²SCAN+rVV10 is usually too narrow, so it needn't be nearer the real one than the gap without."], "caution": "Some of these results are doubtful; see the notes after them.", "values": {"sites": {"Fr": {"Vzz_1e21_V_per_m2": 6.8, "asymmetry": 0.72}, "La": {"Vzz_1e21_V_per_m2": 3.3, "asymmetry": 0.1, "Vzz_axis": "towards a neighbouring Te", "isotope": "139La", "quadrupole_coupling_size_MHz": 16.4, "highest_NQR_line_MHz": 3.52}, "Zn": {"Vzz_1e21_V_per_m2": -3.44, "asymmetry": 0.31, "isotope": "67Zn", "quadrupole_coupling_size_MHz": 10.2, "highest_NQR_line_MHz": 2.99}, "Te1": {"Vzz_1e21_V_per_m2": 21.2, "asymmetry": 0.8}, "Te2": {"Vzz_1e21_V_per_m2": 27.0, "asymmetry": 0.1}}}, "structure": {"cell": {"a": 4.55, "b": 16.986, "c": 12.143}, "sites": [["Fr", "4c", 0, 0.2591, 0.25], ["La", "4a", 0, 0, 0], ["Zn", "4c", 0, 0.5413, 0.25], ["Te", "4c", 0, 0.9446, 0.25], ["Te", "8f", 0, 0.375, 0.5666]], "relaxed_in": "r²SCAN+rVV10", "starting_structure": "a guess, made by putting other elements into another crystal's structure, with its cell estimated from like compounds, by learned potentials and a fit to DFT's volumes"}, "ground_state": {"method": "r²SCAN+rVV10", "program": "dft", "energy_above_hull_meV_per_atom": 0, "magnetic_order": "none"}, "notes_on_the_results": {"notes": ["Among the atoms of La, Vzz lies along 2 different directions.", "Where the asymmetry is near 1, Vzz's sign and axis say little."]}, "run_times": {"this_property": ["r²SCAN+rVV10 single point with electric field gradients (12 atoms, 96 k-points): 82 s on 4 vCPUs (Intel Xeon)."]}}